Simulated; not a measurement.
{"formula": "SrPtIn", "space_group": "P-62m", "property": "Bader charges", "method": {"name": "r²SCAN, with Bader's analysis of the density", "program": "our DFT code", "known_error": "In our tests on over 100 crystals, our DFT code's and VASP's mean charges of an element differed by 0.01 e in the median, and by about 0.3 e at most, in perchlorates, where our DFT code's match a calculation with all the electrons."}, "notes": ["A Bader charge is not an oxidation state: in a salt it's usually smaller, and in an alloy it also counts how the atoms share the space.", "Our own script averages the atoms' charges, and gives any maximum of the density on a bond between two like atoms of a non-metal or metalloid to those atoms.", "Electrons between the atoms, as in an electride, count as an atom's unless the density has a maximum there.", "The values leave out spin–orbit coupling."], "caution": "The crystal's structure or ground state is in some doubt; see the notes after the results.", "values": {"mean_charges_e": {"Sr": 1.36, "Pt": -1.53, "In": 0.18}, "mean_basin_volumes_Å3": {"Sr": 18.3, "Pt": 31.0, "In": 23.9}}, "structure": {"cell": {"a": 7.678, "c": 4.305}, "sites": [["Sr", "3f", 0.4126, 0, 0], ["Pt", "1a", 0, 0, 0], ["Pt", "2d", "1/3", "2/3", 0.5], ["In", "3g", 0.7532, 0, 0.5]], "relaxed_in": "r²SCAN", "starting_structure": "a calculated one from the Alexandria database"}, "ground_state": {"method": "r²SCAN", "program": "our DFT code", "energy_above_hull_meV_per_atom": 28, "magnetic_order": "none"}, "notes_on_the_results": {"notes": ["The remaining notes are on the crystal's structure and ground state.", "The crystal lies 28 meV per atom above another structure of this formula, one from the Materials Project in space group Pnma."]}, "run_times": {"this_property": ["Our DFT code, r²SCAN single point with Bader charges (9 atoms, 539 k-points): 54 s on 4 vCPUs (Intel Xeon)."]}}